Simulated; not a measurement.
{"formula": "CrSn3(PO4)6", "space_group": "R3", "property": "elastic stiffness", "method": {"name": "r²SCAN, from the stresses under strains of about 1% with the atoms relaxed, at 0 K", "program": "dft", "known_error": "In our tests of r²SCAN on semiconductors and insulators without moments, the bulk modulus was typically 6% from the measured one (167 crystals), and the shear modulus 4%, mostly too high (57)."}, "notes": ["The constants are the independent ones, in Voigt's notation, with x along a and y in the plane of a and b.", "The first three moduli are a polycrystal's, as Hill's means of Reuss's and Voigt's bounds, and they give the sound speeds and the Debye temperature. The hydrostatic bulk modulus is a single crystal's, in the limit of zero pressure. The minimum conductivity is Cahill's estimate of what vibrations alone would carry in the same solid fully disordered, at high temperature, and isn't the crystal's.", "An elastically stable crystal can still have unstable vibrations.", "The values leave out spin–orbit coupling."], "caution": "The crystal's structure or ground state is in some doubt; see the notes after the results.", "structure": {"cell": {"a": 8.418, "c": 22.153}, "sites": [["Cr", "3a", 0, 0, -0.0006], ["Sn", "3a", 0, 0, 0.2117], ["Sn", "3a", 0, 0, 0.5007], ["Sn", "3a", 0, 0, 0.7176], ["P", "9b", 0.003, 0.2835, 0.1067], ["P", "9b", 0.0132, 0.7215, 0.6074], ["O", "9b", 0.0602, 0.84, 0.2636], ["O", "9b", 0.0002, 0.179, 0.0477], ["O", "9b", -0.033, 0.1807, 0.7663], ["O", "9b", 0.0841, 0.8565, 0.5549], ["O", "9b", 0.1323, 0.6568, 0.333], ["O", "9b", 0.1865, 0.446, 0.8251], ["O", "9b", 0.2012, 0.4357, 0.1162], ["O", "9b", 0.1571, 0.6579, 0.618]], "relaxed_in": "r²SCAN", "starting_structure": "a calculated one from the Materials Project"}, "values": {"bulk_modulus_GPa": 60.9, "shear_modulus_GPa": 37.7, "young_modulus_GPa": 93.7, "poisson_ratio": 0.24, "elastically_stable": true, "elastic_constants_GPa": {"C11": 125, "C12": 22.1, "C13": 42.9, "C33": 84.4, "C44": 34.8, "C14": -4.6, "C15": 0.4}, "density_g_per_cm3": 3.58, "hydrostatic_bulk_modulus_GPa": 60.6, "bulk_modulus_bounds_GPa": [60.6, 61.2], "shear_modulus_bounds_GPa": [35.9, 39.4], "universal_anisotropy_index": 0.5, "bulk_over_shear_modulus": 1.62, "young_moduli_along_x_y_z_GPa": [103, 103, 59.4], "linear_compressibilities_along_x_y_z_per_TPa": [4.73, 4.73, 7.04], "longitudinal_sound_speed_km_per_s": 5.57, "transverse_sound_speed_km_per_s": 3.24, "mean_sound_speed_km_per_s": 3.6, "debye_temperature_K": 452, "minimum_lattice_thermal_conductivity_W_per_m_K": 1.2}, "ground_state": {"method": "r²SCAN", "program": "dft", "energy_above_hull_meV_per_atom": 68, "magnetic_order": "none"}, "notes_on_the_results": {"notes": ["The remaining notes are on the crystal's structure and ground state.", "The crystal's relaxation moved far from the starting structure.", "At its size, the gap in r²SCAN is typically 20 to 40% too narrow, by our tests, and can be under half the real one."]}, "run_times": {"this_property": ["r²SCAN relaxation in a fixed cell for the elastic constants, 5 runs (34 atoms, 5×5×5 k-mesh): from 49 s (2 steps) to 5.3 min (7 steps) on 16 vCPUs (Intel Xeon), summing to 16 min.", "r²SCAN single point for the elastic constants (34 atoms, 5×5×5 k-mesh): 26 s on 16 vCPUs (Intel Xeon).", "Together these used 4.4 vCPU-hours."]}}